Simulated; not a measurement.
{"formula": "Ni3P", "space_group": "I-4", "property": "the elastic constants, and the bulk, shear and Young's moduli", "method": {"name": "small strains, starting from the crystal as relaxed in AM05", "program": "VASP 6.6.1", "run_in": "AM05", "as_run": ["VASP strained the relaxed crystal, in AM05."], "in_general": "The cell is strained slightly along each independent direction, its atoms are relaxed, and the elastic constants are read from the stresses, in the ground state's own method and magnetic order. The moduli are Hill's means for a dense polycrystal at 0 K. They say how a perfect crystal gives at first, and nothing of when it yields or breaks. Our DFT code, VASP or ABINIT gives the forces and stresses, and our own scripts fit the constants to them. Outside our DFT code they also relax the atoms, and they correct VASP's stress for its cutoff."}, "notes": ["VASP strained the relaxed crystal, in AM05."], "values": {"bulk_modulus_in_GPa": null, "shear_modulus_in_GPa": null, "Young's_modulus_in_GPa": null}, "structure": {"cell": {"a": 8.823, "c": 4.318}, "sites": [["Ni", "8g", 0.0324, 0.1345, 0.2262], ["Ni", "8g", 0.0771, 0.6123, 0.0082], ["Ni", "8g", 0.1686, 0.7204, 0.4956], ["P", "8g", 0.0481, 0.2143, 0.7299]], "relaxed_in": "AM05", "starting_structure": "a measured one from the Crystallography Open Database"}, "notes_on_the_results": {"notes": ["Stiffness: no result. A strained cell's calculation didn't finish."]}, "run_times": {"this_calculation": ["The learned potential PET-OMat, finite-difference Hessian to precondition DFT's relaxation, 3 runs (16 atoms): 10 to 13 s each on 4 vCPUs (AMD EPYC), summing to 34 s.", "VASP, AM05 relaxation in a fixed cell for the elastic constants, 2 runs (16 atoms, 13×13×13 k-mesh): 3.0 h (3 steps) and 4.9 h (4 steps) on 32 vCPUs (AMD EPYC).", "VASP, AM05 relaxation in a fixed cell for the elastic constants, unfinished (16 atoms, 13×13×13 k-mesh): 10 h on 32 vCPUs (Intel Xeon).", "Together these used 573 vCPU-hours."]}}